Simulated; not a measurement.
{"molecule": "V(NtBu)Br3", "what": "The cross section and rate for the ionisation of tribromo(tert-butylimido)vanadium by electrons, with its polarisability, in the gas", "formula": "C4H9Br3NV", "ligands": {"NtBu": "tert-butylimido"}, "about": "Each species is calculated as one molecule in vacuum, in its lowest form found. Molecules are chosen to fill series, and some have never been made.", "series": ["The ions of M(NtBu)Br3, in the gas", "The ions of V(NtBu)X3, in the gas"], "method": {"structure": "The lowest form found of the neutral, a singlet, from starts that the learned potential OrbMol-v2 proposed. It was relaxed in ωB97X-D3(BJ), in PySCF.", "cross_section": "The binary-encounter-Bethe (BEB) model of Kim and Rudd (Phys. Rev. A 50, 3954), a formula with no fitted constant, on the binding and kinetic energies of Hartree–Fock orbitals from PySCF 2.15.1. Those are in def2-TZVP. The level with the largest share (91%) of the orbital that ωB97X-D3(BJ)'s ion lacks is moved to ωB97M-V's vertical ionisation energy, as is any that lies above that, and the others keep Hartree–Fock's energies, which are often too deep. The rates depend strongly on those levels, so they're rougher than the peak. It's the total over all the ions that a collision gives, but leaves out excitation followed by autoionisation. Orbitals of like energies are listed together. Atoms beyond Ne have that basis uncontracted, and SBKJC core potentials, after Huo and Kim (Chem. Phys. Lett. 319, 576). Ionisation from those cores is left out.", "on_G₀W₀'s_levels": "The same sum, on ωB97X-D3(BJ)'s orbitals in that basis, with their binding energies from PySCF's G₀W₀ (density-fitted, by analytic continuation), and with no level moved. Each estimates a band of the photoelectron spectrum, without spin–orbit coupling, though beyond about 20 eV a real band often breaks up into satellites. Levels that DFT puts deeper than 40 eV only keep DFT's energies, and are marked so. A level's make-up is Löwdin's, in the free atoms' orbitals.", "dipole_and_polarisability": "ωB97M-V without its VV10 term, in PySCF, with all electrons in x2c-TZVPPall and diffuse functions. The polarisability is the electronic part alone, from the dipole in small static fields."}, "checks_against_measurements": ["On 1 measured peak cross section of a transition metal's compound, BEB on Hartree–Fock's levels is off by 0.30 Å² (2.0%), but that is too few to judge. BEB on G₀W₀'s levels is off by 9.7%.", "The rates, and the cross sections away from the peak, aren't checked.", "On 23 measured first photoelectron bands of transition metals' compounds (mostly closed shells), G₀W₀ is off by a mean of 0.25 eV (2.6%) and at most 0.7 eV, which passes the limit of 5% that was set beforehand. Their deeper levels aren't checked.", "On 16 measured polarisabilities (of hydrides, halides, three metallocenes and OsO4), ωB97M-V is off by a mean of 0.31 Å³ (3.6%), which passes the limit of 6% that was set beforehand, as do its trends. It had no case like this one, so this counts as unchecked."], "doubts": ["Some of these results are doubtful; see the notes after them."], "vertical_ionisation_energy_eV": {"ωB97M-V": 9.81, "PBE0-D3(BJ)": 9.42, "r²SCAN-D4": 9.18, "B2GP-PLYP-D3(BJ)": 11.04}, "Hartree–Fock_orbitals_[binding_eV,kinetic_eV,electrons]": [[10.7, 28.6, 4, "moved to the ionisation energy"], [10.8, 18.8, 2], [12.1, 18.7, 6], [12.7, 30.8, 4], [13.4, 43.0, 4], [13.6, 22.0, 2], [14.4, 38.9, 4], [14.8, 28.6, 2], [14.9, 41.4, 2], [15.8, 29.1, 4], [17.5, 29.1, 4], [18.2, 37.5, 2], [21.2, 48.3, 2], [26.3, 34.9, 4], [27.7, 14.8, 4], [27.8, 29.4, 2], [28.2, 33.5, 2], [33.1, 46.2, 2], [60.5, 75.3, 6], [93.4, 41.6, 2], [306.5, 435.9, 8], [425.7, 602.0, 2]], "BEB_cross_section_Å²": {"10 eV": 0.0553, "12 eV": 0.835, "15 eV": 3.76, "20 eV": 9.81, "30 eV": 18.0, "50 eV": 24.6, "70 eV": 25.9, "100 eV": 25.0, "200 eV": 19.6, "500 eV": 11.4, "1000 eV": 6.92}, "its_peak": {"eV": 72, "Å²": 25.9}, "BEB_rate_coefficient_for_Maxwellian_electrons_m³_per_s": {"kT = 2 eV": {"value": 5.9e-16, "with_the_methods'_highest_and_lowest_ionisation_energies": [4.2e-16, 7.3e-16]}, "kT = 3 eV": {"value": 5.1e-15, "with_the_methods'_highest_and_lowest_ionisation_energies": [4.2e-15, 5.8e-15]}, "kT = 5 eV": {"value": 3.4e-14, "with_the_methods'_highest_and_lowest_ionisation_energies": [3.1e-14, 3.7e-14]}, "kT = 10 eV": {"value": 1.8e-13, "with_the_methods'_highest_and_lowest_ionisation_energies": [1.7e-13, 1.9e-13]}}, "on_G₀W₀'s_levels": {"G₀W₀_levels_[binding_eV,kinetic_eV,electrons,make-up]": [[9.9, 31.3, 4, "76% Br 4p"], [10.1, 19.1, 2, "100% Br 4p"], [11.1, 18.6, 2, "93% Br 4p"], [11.2, 20.6, 4, "86% Br 4p"], [11.7, 37.0, 4, "52% Br 4p, 21% V 3d"], [12.0, 43.0, 4, "46% Br 4p, 24% V 3d"], [12.4, 22.8, 2, "81% Br 4p"], [13.1, 39.6, 4, "44% C 2p, 27% H 1s"], [13.5, 45.5, 2, "44% C 2p, 25% H 1s"], [13.8, 29.3, 2, "57% C 2p, 41% H 1s"], [14.6, 29.9, 4, "53% C 2p, 30% H 1s"], [16.0, 29.9, 4, "61% C 2p, 22% H 1s"], [16.3, 39.7, 2, "50% C 2p"], [18.5, 49.2, 2, "23% C 2p, 21% C 2s"], [23.1, 35.7, 4, "47% C 2s, 31% H 1s"], [23.7, 15.0, 6, "91% Br 4s"], [23.7, 49.1, 2, "29% N 2s, 27% C 2s"], [27.8, 45.6, 2, "42% C 2s, 28% N 2s"], [51.3, 74.1, 6, "98% V 3p", "DFT's"], [78.9, 40.9, 2, "96% V 3s", "DFT's"], [280.5, 435.5, 8, "99% C 1s", "DFT's"], [393.8, 601.3, 2, "100% N 1s", "DFT's"]], "BEB_cross_section_Å²": {"10 eV": 0.0243, "12 eV": 1.28, "15 eV": 5.31, "20 eV": 12.3, "30 eV": 21.4, "50 eV": 28.4, "70 eV": 29.5, "100 eV": 28.3, "200 eV": 22.0, "500 eV": 12.7, "1000 eV": 7.68}, "its_peak": {"eV": 69, "Å²": 29.5}, "BEB_rate_coefficient_for_Maxwellian_electrons_m³_per_s": {"kT = 2 eV": 8.1e-16, "kT = 3 eV": 6.8e-15, "kT = 5 eV": 4.4e-14, "kT = 10 eV": 2.2e-13}, "agreement": "Its first level, at 9.91 eV, is 1% above ωB97M-V's vertical ionisation energy without its spin–orbit shift. Its peak is 14% above that on Hartree–Fock's levels, and its rate at kT = 3 eV is 33% above theirs."}, "in_ωB97M-V": {"dipole_moment_D": 4.25, "mean_polarisability_Å³": 24.3}, "atoms_in_ωB97X-D3(BJ)_Å": "V 0.000 0.000 0.000; C -1.553 -3.352 0.708; C -2.141 -1.944 0.852; C -3.343 -1.735 -0.076; C -2.490 -1.623 2.310; N -1.115 -1.008 0.441; H -2.305 -4.098 1.006; H -0.666 -3.470 1.347; H -1.258 -3.545 -0.334; H -3.064 -1.926 -1.123; H -3.719 -0.704 0.001; H -4.151 -2.428 0.205; H -2.870 -0.595 2.401; H -3.266 -2.319 2.664; H -1.603 -1.724 2.953; Br 0.486 1.225 1.880; Br -0.940 1.251 -1.680; Br 1.750 -1.306 -0.710", "notes_on_the_results": {"doubts": ["The double hybrid lies 1.23 eV outside the other functionals' range for the vertical ionisation energy. Either side may be wrong, as where one determinant describes a species badly.", "In the reference determinant of B2GP-PLYP-D3(BJ), V(NtBu)Br3⁺ at the neutral's structure is a mixture of spins (⟨S²⟩ is 1.37, against 0.75 for a pure doublet), which makes B2GP-PLYP-D3(BJ) less sure."]}, "run_times": ["ωB97X-D3(BJ) relaxations of a neutral species, with its vibrations, and its single points in four functionals and with spin–orbit coupling, and its ions at that structure, its Hartree–Fock orbitals and its dipole in small fields, in PySCF (18 atoms): 2,317 s on 16 vCPUs (AMD EPYC).", "ωB97X-D3(BJ) single points of a neutral and its cation, with the neutral's Hartree–Fock orbitals and G0W0 levels, in PySCF (18 atoms): 456 s on 16 vCPUs (Intel Xeon)."]}